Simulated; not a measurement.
{"formula": "Cs2FeTiS4", "space_group": "Fddd", "property": "relaxed structure and formation energy", "method": {"name": "r²SCAN+rVV10", "program": "dft"}, "notes": ["A learned potential took the relaxation's first steps, and DFT finished it. No distortion of lower symmetry was looked for, except any that an order of spins or orbitals brings, so the crystal may be unstable against one.", "The hull is built from a list of measured and predicted phases of these elements, in the same method. Most of those were relaxed by a learned potential and then loosely by DFT, which in a few left the potential's cell as it was.", "In our tests the cohesive energies of 22 transition metals missed by 0.4 eV per atom on average, and a compound carries its elements' errors in proportion.", "Our list of phases has no other structure of this formula, so none was compared.", "r²SCAN's large moments can open a gap in a chalcogenide or pnictide of Fe, Co or Ni that is really a metal, as FeSe is, though a real gap may also be over twice as wide.", "r²SCAN+rVV10 can choose the wrong magnetic order, or give one to a crystal that really has none.", "r²SCAN puts the magnetic metals Cr, Fe and Co too low in energy beside many of their compounds, so this crystal's energy above the hull may be too high."], "structure": {"origin_choice": 2, "cell": {"a": 5.586, "b": 14.033, "c": 24.469}, "sites": [["Cs", "16g", 0.125, 0.125, 0.3005], ["Fe", "8a", 0.125, 0.125, 0.125], ["Ti", "8b", 0.125, 0.125, 0.625], ["S", "32h", 0.1226, 0.2815, 0.8239]], "relaxed_in": "r²SCAN+rVV10", "before_relaxation": {"source": "a guess, made by putting other elements into another crystal's structure, and relaxing or resizing it with learned potentials", "space_group": "Fddd", "origin_choice": 2, "cell": {"a": 5.689, "b": 14.309, "c": 25.162}, "sites": [["Cs", "16g", 0.125, 0.125, 0.3001], ["Fe", "8a", 0.125, 0.125, 0.125], ["Ti", "8b", 0.125, 0.125, 0.625], ["S", "32h", 0.1233, 0.2841, 0.8255]]}}, "values": {"formation_energy_eV_per_atom": -1.402, "energy_above_hull_meV_per_atom": 2, "cohesive_energy_eV_per_atom": 4.36, "band_gap_eV": 0.46, "gap_is_direct": false, "least_direct_gap_eV": 0.55, "density_g_per_cm3": 3.45, "volume_Å3_per_atom": 29.97, "magnetic_order": "antiferromagnetic", "kind_of_order_is_decided_in_this_method": true, "net_moment_μB_per_formula_unit": 0.0, "dimensions_of_bonding": 3, "is_polar": false, "nearest_neighbours_Å": {"Ti–S": 2.28, "Fe–S": 2.3, "Cs–S": 3.59}, "neighbours": {"Cs": "8 S at 3.59 to 3.78 Å", "Fe": "4 S at 2.30 Å and 2 Ti at 2.79 Å [FeS₄ tetrahedron, angles 104 to 114°]", "Ti": "4 S at 2.28 Å and 2 Fe at 2.79 Å [TiS₄ tetrahedron, angles 105 to 113°]", "S": "1 Ti at 2.28 Å, 1 Fe at 2.30 Å (Ti–S–Fe 75°) and 4 Cs at 3.59 to 3.78 Å"}, "lowest_mixture_of_other_formulas": [{"formula": "Cs2TiS3", "space_group": "Cmcm", "share_of_atoms": 0.536, "formation_energy_eV_per_atom": -1.66, "structure_is_from": "the Materials Project"}, {"formula": "CsFe2S3", "space_group": "Cmcm", "share_of_atoms": 0.321, "formation_energy_eV_per_atom": -0.954, "structure_is_from": "the Materials Project"}, {"formula": "CsTi2S4", "space_group": "Pmmn", "share_of_atoms": 0.125, "formation_energy_eV_per_atom": -1.667, "structure_is_by_analogy": true}, {"formula": "Fe", "share_of_atoms": 0.018}], "energy_above_that_mixture_meV_per_atom": 2}, "notes_on_the_results": {"notes": ["Through its 4 S, Fe shares edges with 2 Ti. Through its 4 S, Ti shares edges with 2 Fe. That count leaves out Cs.", "The formation energy is relative to bcc Cs, ferromagnetic bcc Fe, ω-Ti (lower in r²SCAN+rVV10 than its usual form) and orthorhombic S₈.", "The relaxed crystal is itself among the listed phases, one built by analogy with a form of Cs₂MnTiS₄.", "The band gap is indirect, from a point near k = (0.53, 0.01, 0.92) to the zone-boundary point k = (0, 1, 1). The least direct gap lies at a point near k = (0.45, 0.94, 0.05). Here k is in the reciprocal axes of the conventional cell."], "on_the_method": {"known_error": "On compounds with a large volume per atom in our tests, it missed measured formation enthalpies by 0.06 eV per atom and volumes by 1.7% on average. Its competing phases and elements may have used any of our builds. Put on one zero, their energies agreed within 0.13 meV per atom in nine of ten, but about one magnetic run in fifty ended in another state."}}, "run_times": {"relaxation_and_ground_state": ["The learned potential PET-OMat, first guess at the structure, which DFT may not use (16 atoms): 11 s on 4 vCPUs (AMD EPYC).", "r²SCAN+rVV10 single point, 4 runs (16 atoms): from 11 s (30 k-points, light settings) to 30 s (20 k-points, spin-polarised) on 4 vCPUs (Intel Xeon), summing to 93 s.", "r²SCAN+rVV10 single point, 7 runs (spin-polarised): from 8 s (16 atoms, 40 k-points, light settings) to 36 s (32 atoms, 20 k-points, light settings) on 16 vCPUs, summing to 2.4 min.", "r²SCAN+rVV10 relaxation (16 atoms, 40 k-points, spin-polarised, 5 steps): 24 s on 16 vCPUs (Intel Xeon).", "r²SCAN+rVV10 single point with band energies, 3 runs (16 atoms, 80 k-points, spin-polarised): from 40 s (bands at 17 k-points) to 85 s (bands at 74 k-points) on 16 vCPUs (Intel Xeon), summing to 3.0 min.", "Together these used 98 vCPU-minutes."]}}